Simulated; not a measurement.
{"formula": "Rb2Sr2NpS6", "space_group": "C2/m", "property": "orbital make-up of the electronic states", "method": {"name": "r²SCAN+rVV10, with Löwdin's projections of the states", "program": "our DFT code", "known_error": "In our tests on 61 crystals, our DFT code and VASP agreed within 0.05 eV on a centre and 1 point on a share nine times in ten, but another choice of orbitals often changes a share by 10 to 60% of itself, and typically moves a centre by 0.1 eV, or by 0.3 for an early metal's d and 0.7 for a metal's p."}, "notes": ["Our DFT code projects the states on free atoms' orbitals, made orthogonal by Löwdin's method, and our own script averages over energy, so counts and shares are approximate.", "A shell's centre is the mean energy of the middle 80% of its filled states, over all its element's atoms, and its marks are the means around their 10% and 90% points. Its count includes its share of the bonds, so a formally empty shell has one too.", "Energies are from the valence-band top, and states are counted down to −12 eV, or −17 for Rb 4p, Np 6d and S 3p. A shell may have gaps between its marks, so its centre is a mean and needn't be a level. Weight in a distant band can pull a mark far out, and the centre too.", "In reality the 5f states of Np are much changed by spin–orbit coupling and by correlation, which are left out, so their figures are only a rough guide.", "The shares of the highest filled and the lowest empty state are means over any states that are degenerate with them. Those within 0.3 eV can differ, since a flatter band nearby can outweigh that state.", "The rest of the states lies in shells that aren't named, such as most elements' outer s, or in no orbital, as between the atoms. Most metals' empty p shells aren't projected on, so their neighbours' counts and shares take in part of that weight.", "The empty d shell of Sr is projected on for the shares, and not for the counts.", "The d shells of Sr and Np are wide enough to take in part of the neighbours' states, so their weight in the filled states can be too high.", "These states are calculated without spin–orbit coupling, which would split Rb 4p.", "The remaining notes are on the crystal's structure and ground state.", "A partly filled 5f shell has several states in r²SCAN, and a calculation can end in one that is up to 0.1 eV per atom above the lowest, with another gap and another ranking of the magnetic orders.", "The ground state's moments on neptunium are the spins alone, without the orbital moments that spin–orbit coupling brings. The real moments on neptunium, and their order, may be quite different, or they may vanish.", "r²SCAN puts the filled 5f levels of neptunium too high and the empty ones too low, so the real gap may be much wider than r²SCAN's.", "r²SCAN+rVV10 can choose the wrong magnetic order, or give one to a crystal that really has none."], "structure": {"cell": {"a": 7.317, "b": 12.346, "c": 8.027, "beta": 108.35}, "sites": [["Rb", "4g", 0, 0.1771, 0], ["Sr", "4h", 0, 0.3357, 0.5], ["Np", "2c", 0, 0, 0.5], ["S", "4i", 0.2185, 0, 0.3061], ["S", "8j", 0.2126, 0.1469, 0.6933]], "relaxed_in": "r²SCAN+rVV10", "starting_structure": "a calculated one from the Alexandria database"}, "values": {"filled_shells": {"Rb 4p": {"electrons_per_atom": 6.0, "centre_eV": -10.07, "lower_mark_eV": -10.6, "upper_mark_eV": -9.9}, "Np 6d": {"electrons_per_atom": 2.8, "centre_eV": null, "lower_mark_eV": null, "upper_mark_eV": -1.8}, "Np 5f": {"electrons_per_atom": 3.9, "centre_eV": -0.93, "lower_mark_eV": -1.5, "upper_mark_eV": -0.6}, "S 3p": {"electrons_per_atom": 4.9, "centre_eV": -1.32, "lower_mark_eV": -2.3, "upper_mark_eV": -0.4}}, "shares_within_0.3_eV_of_the_valence_band_top_percent": {"S 3p": 94, "Sr 4d": 3, "Np 5f": 1, "the rest": 2}, "shares_within_0.3_eV_of_the_conduction_band_bottom_percent": {"Np 5f": 68, "S 3p": 25, "Sr 4d": 3, "the rest": 4}, "shares_of_the_highest_filled_state_percent": {"S 3p": 97, "Sr 4d": 1, "the rest": 2}, "shares_of_the_lowest_empty_state_percent": {"Np 5f": 56, "S 3p": 29, "Sr 4d": 6, "the rest": 8}}, "ground_state": {"method": "r²SCAN+rVV10", "program": "our DFT code", "energy_above_hull_meV_per_atom": 99, "magnetic_order": "antiferromagnetic"}, "notes_on_the_results": {"notes": ["Part of Np 6d lies far down, among the s bands, which pull its lower mark down to −11.3 eV, and can pull its centre too, which comes out at −3.99 eV, so neither is given as a value.", "The highest energy at which Rb 4p holds most of the states is −9.69 eV, and the next band begins 6.90 eV above that.", "The remaining notes are on the crystal's structure and ground state.", "The spins lie 7.2 Å or more apart and hardly couple, so they would be paramagnetic at all but the lowest temperatures."]}, "run_times": {"this_property": ["Our DFT code, r²SCAN+rVV10 single point with density of states, 2 runs (22 atoms, 36 k-points, 280-point k-mesh for the density of states, spin-polarised): 6.5 to 10 min each on 16 vCPUs (Intel Xeon).", "Of these, the runs added for the analysis of the shells (methods run: r²SCAN+rVV10) used 1.7 vCPU-hours.", "Of these, the runs added for the analysis of the band edges (methods run: r²SCAN+rVV10) used 2.7 vCPU-hours.", "A calculation may also rest on runs that weren't added for it."]}}